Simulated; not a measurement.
{"material": "NbNi₃ on 4H-SiC(0001)", "family": "contacts to silicon carbide", "design": {"semiconductor": "4H-SiC", "face": "(0001)", "contact": "NbNi3"}, "name": "NbNi₃ on 4H-SiC(0001)", "semiconductor": "4H-SiC", "semiconductor_face": "(0001)", "contact": "NbNi3", "contact_structure": "relaxed from COD 1522733", "contact_space_group": "Pmmn", "spin": "none, so any magnetic order is left out", "terminating_element": null, "segregated_element": null, "method": "Periodic cells of alternating semiconductor and contact, each with two interfaces and its own orientation of the contact, which takes the strain. The learned potential PET-MAD chose each cell's endings and arrangement. Our DFT code then relaxed all but the semiconductor's middle in r²SCAN (PAW, 480 eV). A barrier joins r²SCAN's Fermi level to the bulk's HSE06 band edges through the electrostatic potential in that middle, with spin–orbit coupling in the valence edge. It is the named face's, and the interface energy is the mean of that face's and the opposite one's. The interface energy is against the bulk semiconductor and the strained contact, whose strain energy is the learned potential's, at the chemical potentials given, which are in the middle of any range that is left free, and against the pure element for any added atoms. That with no reservoir has each cell at the potentials that favour it least, of those that the two crystals allow. A relaxation has settled once its forces are under 0.12 eV/Å and the next step promises under 0.03 eV, or once they are under 0.35 eV/Å and two steps have gained under 0.03 eV.", "check_against_measurements": {"summary": "This method failed its comparison with measurements on such contacts. Against 8 published barriers of cleanly laid or reacted contacts on bare 6H-SiC, it was 0.39 eV off (root mean square), and 0.18 eV too high on average. Seven more, on oxygen-covered 3C-SiC, were 0.71 eV too low. Over all 15, the difference between two contacts was 0.51 eV off, which is worse than the 0.41 eV of predicting none, and had the right sign in only 12 of 23 pairs that differ by 0.2 eV or more. Most compounds, and interface energies, are unchecked. The calculated gaps are 0.11 to 0.14 eV under the measured ones in Hara's thesis (Kyoto University). So these values are this method's, and aren't known to be a real contact's.", "properties": {}}, "notes": ["on this polar face the barrier is rough, as the potential's slope in the semiconductor's middle is followed in a straight line to the face", "every interface is clean and at 0 K; the search lets the outer 3 to 4 Å of each crystal mix, which for a reactive metal can take up most or all of the contact, as that may be only 11 Å thick", "the search is short and can miss the lowest arrangement, and the barriers have no image lowering or band bending", "the k-mesh is shifted to leave out the zone's centre, so states at a band's very edge aren't sampled; a negative barrier means that the Fermi level lies in the band, and its size is rough", "VASP supplied the band edges' small steps from the k-mesh to the true extrema, and the spin–orbit shift", "the search could add or remove outer atoms, so the element that meets the contact needn't be the one that usually ends this face"], "electron_barrier_eV": 1.52, "hole_barrier_eV": 1.62, "hse06_band_gap_eV": 3.14, "interface_energy_J_per_m2": 1.59, "interface_energy_with_no_reservoir_J_per_m2": 1.95, "values_are": "means over the cells", "cells_without_a_result": 0, "barrier_standard_error_eV": 0.14, "barrier_standard_error_is": "from the 0.27 eV by which such a contact's cells usually scatter", "chemical_potentials_against_the_elements_eV": {"Si": -0.36, "C": -0.36, "Nb": -0.56, "Ni": -0.19}, "cells": [{"contact_face": "(001)", "contact_strains_percent": [5.2, -2.7], "area_angstrom2": 65.5, "formula": "C72Nb20Ni63Si81", "electron_barrier_eV": 1.46, "hole_barrier_eV": 1.67, "interface_energy_J_per_m2": 1.58, "rough_electron_barrier_at_the_opposite_face_eV": 1.01, "k_mesh": [6, 2, 1], "largest_force_eV_per_angstrom": 0.048, "relaxation_settled": true, "thickest_mixed_layer_angstrom": 0.6, "contact_atoms": 83, "contact_atoms_over_3.6_angstrom_from_the_semiconductors": 56, "structure_from_the_learned_potential": {"lattice_angstrom": [[0.0, 5.327, 0.0], [-12.303, 0.0, 0.0], [0.976, -2.124, 40.102]], "species": ["Ni", "Ni", "Ni", "Ni", "Ni", "Ni", "Ni", "Nb", "Ni", "Ni", "Nb", "Nb", "Nb", "Ni", "Ni", "Nb", "Nb", "Ni", "Ni", "Ni", "Ni", "Ni", "Ni", "Ni", "Si", "Si", "Si", "Si", "Si", "Si", "Si", "Si", "C", "C", "C", "C", "C", "C", "C", "C", "Si", "Si", "Si", "Si", "Si", "Si", "Si", "Si", "C", "C", "C", "C", "C", "C", "C", "C", "Si", "Si", "Si", "Si", "Si", "Si", "Si", "Si", "C", "C", "C", "C", "C", "C", "C", "C", "Si", "Si", "Si", "Si", "Si", "Si", "Si", "Si", "C", "C", "C", "C", "C", "C", "C", "C", "Si", "Si", "Si", "Si", "Si", "Si", "Si", "Si", "C", "C", "C", "C", "C", "C", "C", "C", "Si", "Si", "Si", "Si", "Si", "Si", "Si", "Si", "C", "C", "C", "C", "C", "C", "C", "C", "Si", "Si", "Si", "Si", "Si", "Si", "Si", "Si", "C", "C", "C", "C", "C", "C", "C", "C", "Si", "Si", "Si", "Si", "Si", "Si", "Si", "Si", "C", "C", "C", "C", "C", "C", "C", "C", "Si", "Si", "Si", "Si", "Si", "Si", "Si", "Si", "C", "C", "C", "C", "C", "C", "C", "C", "Si", "Si", "Si", "Si", "Si", "Si", "Si", "Si", "Ni", "Ni", "Ni", "Nb", "Nb", "Si", "Ni", "Ni", "Ni", "Ni", "Ni", "Ni", "Ni", "Ni", "Ni", "Ni", "Ni", "Ni", "Ni", "Ni", "Ni", "Nb", "Nb", "Nb", "Nb", "Nb", "Nb", "Ni", "Ni", "Ni", "Ni", "Ni", "Ni", "Ni", "Ni", "Ni", "Ni", "Ni", "Ni", "Ni", "Ni", "Ni", "Ni", "Ni", "Ni", "Nb", "Nb", "Nb", "Nb", "Nb", "Nb", "Ni", "Ni", "Ni", "Ni", "Ni", "Ni", "Ni", "Ni", "Ni"], "cartesian_positions_angstrom": [[-6.098, 3.63, -16.806], [-1.989, 0.942, -16.791], [-10.201, 0.928, -16.794], [-2.007, 3.69, -16.787], [-10.182, 3.692, -16.789], [-6.096, 0.85, -16.759], [-12.254, 4.941, -16.193], [-12.241, 2.308, -16.104], [-8.193, 4.947, -15.99], [-3.997, 4.944, -15.984], [-8.124, 2.254, -16.0], [-4.073, 2.26, -15.988], [-6.091, 4.774, -14.616], [-1.992, 2.339, -14.612], [-10.189, 2.331, -14.589], [-1.862, 5.146, -14.529], [-10.358, 5.115, -14.52], [-6.094, 2.28, -14.448], [-12.256, 3.643, -13.848], [-8.304, 3.675, -13.764], [-3.849, 3.664, -13.713], [-12.219, 1.377, -13.632], [-8.045, 0.938, -13.622], [-4.159, 0.948, -13.601], [-1.69, 2.898, -12.472], [-10.567, 2.969, -12.471], [-6.124, 0.439, -12.26], [-0.268, 5.138, -12.239], [-9.228, 5.117, -12.193], [-7.326, 2.591, -12.175], [-4.937, 2.602, -12.172], [-2.976, 5.126, -12.164], [-10.733, 2.668, -10.519], [-1.569, 2.659, -10.506], [-0.018, 5.289, -10.391], [-6.149, 0.028, -10.369], [-9.218, 5.317, -10.349], [-7.67, 2.67, -10.328], [-3.087, 5.308, -10.322], [-4.625, 2.67, -10.318], [-12.302, 1.775, -9.888], [-9.222, 1.785, -9.791], [-10.767, 4.419, -9.778], [-3.08, 1.778, -9.776], [-7.671, 4.445, -9.735], [-1.548, 4.408, -9.741], [-4.633, 4.443, -9.725], [-6.149, 1.781, -9.675], [-12.302, 1.779, -7.959], [-9.236, 1.778, -7.899], [-10.77, 4.426, -7.897], [-3.068, 1.777, -7.888], [-7.685, 4.445, -7.858], [-1.538, 4.42, -7.873], [-4.621, 4.443, -7.851], [-6.152, 1.777, -7.819], [-10.774, 0.886, -7.274], [-1.527, 0.886, -7.267], [-12.301, 3.536, -7.254], [-9.23, 3.55, -7.244], [-3.078, 3.546, -7.23], [-7.7, 0.892, -7.224], [-4.605, 0.89, -7.219], [-6.153, 3.558, -7.208], [-12.302, 3.543, -5.36], [-1.532, 0.887, -5.369], [-9.229, 3.55, -5.354], [-10.77, 0.886, -5.372], [-6.152, 3.556, -5.331], [-7.696, 0.89, -5.341], [-3.076, 3.55, -5.346], [-4.608, 0.89, -5.338], [-10.768, 4.438, -4.729], [-12.302, 1.771, -4.727], [-7.694, 4.441, -4.717], [-9.235, 1.775, -4.724], [-4.611, 4.441, -4.715], [-6.152, 1.776, -4.717], [-1.535, 4.438, -4.728], [-3.069, 1.774, -4.721], [-10.765, 4.44, -2.836], [-12.303, 1.776, -2.836], [-7.69, 4.44, -2.836], [-9.227, 1.776, -2.836], [-4.614, 4.44, -2.836], [-6.152, 1.776, -2.836], [-1.538, 4.44, -2.836], [-3.076, 1.776, -2.836], [-9.227, 5.327, -2.205], [-10.765, 2.664, -2.205], [-6.152, 5.327, -2.205], [-7.69, 2.664, -2.205], [-3.076, 5.327, -2.205], [-4.614, 2.664, -2.205], [0.0, 0.0, -2.205], [-1.538, 2.664, -2.205], [-9.227, 5.327, -0.312], [-10.765, 2.664, -0.312], [-6.152, 5.327, -0.312], [-7.69, 2.664, -0.312], [-3.076, 5.327, -0.312], [-4.614, 2.664, -0.312], [0.0, 0.0, -0.312], [-1.538, 2.664, -0.312], [-10.765, 4.44, 0.312], [-12.303, 1.776, 0.312], [-7.69, 4.44, 0.312], [-9.227, 1.776, 0.312], [-4.614, 4.44, 0.312], [-6.152, 1.776, 0.312], [-1.538, 4.44, 0.312], [-3.076, 1.776, 0.312], [-10.765, 4.44, 2.199], [-12.303, 1.776, 2.199], [-7.69, 4.44, 2.199], [-9.227, 1.776, 2.199], [-4.614, 4.44, 2.199], [-6.152, 1.776, 2.199], [-1.538, 4.44, 2.199], [-3.076, 1.776, 2.199], [-12.303, 3.552, 2.83], [-1.538, 0.888, 2.83], [-9.227, 3.552, 2.83], [-10.765, 0.888, 2.83], [-6.152, 3.552, 2.83], [-7.69, 0.888, 2.83], [-3.076, 3.552, 2.83], [-4.614, 0.888, 2.83], [-12.301, 3.555, 4.724], [-1.542, 0.888, 4.734], [-9.226, 3.548, 4.72], [-10.769, 0.891, 4.724], [-6.152, 3.554, 4.724], [-7.684, 0.891, 4.724], [-3.075, 3.552, 4.727], [-4.608, 0.888, 4.735], [-10.758, 4.442, 5.341], [-12.31, 1.782, 5.349], [-7.695, 4.442, 5.341], [-9.227, 1.769, 5.347], [-4.614, 4.434, 5.352], [-6.144, 1.782, 5.35], [-1.536, 4.434, 5.352], [-3.075, 1.785, 5.365], [-7.702, 4.442, 7.223], [-10.75, 4.442, 7.224], [-6.142, 1.785, 7.242], [-1.534, 4.434, 7.246], [-9.226, 1.761, 7.238], [-4.615, 4.434, 7.246], [-0.007, 1.785, 7.241], [-3.075, 1.799, 7.277], [-6.168, 5.326, 7.834], [-3.075, 0.012, 7.848], [-12.286, 5.326, 7.833], [-10.761, 2.669, 7.847], [-7.691, 2.669, 7.847], [-9.226, 5.316, 7.901], [-1.527, 2.669, 7.924], [-4.623, 2.67, 7.926], [-3.077, 0.026, 9.712], [-6.183, 5.311, 9.695], [-12.273, 5.31, 9.695], [-7.701, 2.659, 9.717], [-10.754, 2.659, 9.717], [-9.23, 5.289, 9.844], [-1.519, 2.669, 9.886], [-4.635, 2.67, 9.89], [-9.227, 1.793, 10.331], [-1.537, 4.535, 10.356], [-4.617, 4.537, 10.36], [-12.192, 1.693, 10.415], [-6.262, 1.693, 10.418], [-7.64, 4.394, 10.489], [-10.816, 4.393, 10.492], [-3.074, 1.726, 10.523], [-9.22, 0.183, 12.061], [-0.919, 0.124, 12.359], [-5.214, 0.122, 12.368], [-4.998, 2.834, 12.364], [-1.139, 2.835, 12.361], [-9.219, 2.787, 12.587], [-7.256, 4.087, 12.794], [-11.184, 4.087, 12.796], [-7.181, 1.501, 12.82], [-3.068, 1.424, 12.857], [-11.257, 1.5, 12.824], [-3.067, 4.356, 12.989], [-9.216, 1.432, 14.375], [-9.219, 4.17, 14.401], [-1.025, 1.47, 14.434], [-5.11, 1.47, 14.439], [-1.002, 4.167, 14.45], [-5.132, 4.164, 14.454], [-3.068, 2.824, 15.003], [-7.152, 2.81, 14.987], [-11.284, 2.811, 14.988], [-7.168, 0.153, 15.137], [-11.272, 0.154, 15.132], [-3.069, 0.178, 15.268], [-5.123, 2.817, 16.615], [-9.214, 2.81, 16.558], [-1.018, 2.818, 16.607], [-5.131, 0.155, 16.749], [-9.219, 0.149, 16.684], [-1.002, 0.157, 16.747], [-3.069, 4.172, 17.429], [-7.173, 4.177, 17.379], [-11.262, 4.169, 17.363], [-3.068, 1.466, 17.437], [-7.173, 1.451, 17.376], [-11.262, 1.463, 17.361], [-5.126, 4.127, 18.855], [-9.216, 4.123, 18.81], [-1.016, 4.128, 18.846], [-5.125, 1.5, 18.857], [-9.214, 1.506, 18.813], [-1.014, 1.509, 18.852], [-3.073, 2.816, 19.544], [-7.169, 2.812, 19.499], [-11.265, 2.817, 19.486], [-3.072, 0.15, 19.694], [-7.174, 0.147, 19.668], [-11.266, 0.153, 19.621], [-5.126, 2.808, 21.056], [-9.212, 2.823, 21.024], [-1.022, 2.827, 21.046], [-5.124, 0.136, 21.217], [-9.217, 0.163, 21.194], [-1.014, 0.167, 21.197], [-3.069, 4.153, 21.904], [-7.174, 4.15, 21.892], [-11.265, 4.165, 21.82], [-3.067, 1.466, 21.901], [-7.174, 1.464, 21.891], [-11.265, 1.477, 21.823]]}, "structure_relaxed_in_r2scan": {"lattice_angstrom": [[0.0, 5.327, 0.0], [-12.303, 0.0, 0.0], [1.005, -2.134, 40.065]], "species": ["Ni", "Ni", "Ni", "Ni", "Ni", "Ni", "Ni", "Nb", "Ni", "Ni", "Nb", "Nb", "Nb", "Ni", "Ni", "Nb", "Nb", "Ni", "Ni", "Ni", "Ni", "Ni", "Ni", "Ni", "Si", "Si", "Si", "Si", "Si", "Si", "Si", "Si", "C", "C", "C", "C", "C", "C", "C", "C", "Si", "Si", "Si", "Si", "Si", "Si", "Si", "Si", "C", "C", "C", "C", "C", "C", "C", "C", "Si", "Si", "Si", "Si", "Si", "Si", "Si", "Si", "C", "C", "C", "C", "C", "C", "C", "C", "Si", "Si", "Si", "Si", "Si", "Si", "Si", "Si", "C", "C", "C", "C", "C", "C", "C", "C", "Si", "Si", "Si", "Si", "Si", "Si", "Si", "Si", "C", "C", "C", "C", "C", "C", "C", "C", "Si", "Si", "Si", "Si", "Si", "Si", "Si", "Si", "C", "C", "C", "C", "C", "C", "C", "C", "Si", "Si", "Si", "Si", "Si", "Si", "Si", "Si", "C", "C", "C", "C", "C", "C", "C", "C", "Si", "Si", "Si", "Si", "Si", "Si", "Si", "Si", "C", "C", "C", "C", "C", "C", "C", "C", "Si", "Si", "Si", "Si", "Si", "Si", "Si", "Si", "C", "C", "C", "C", "C", "C", "C", "C", "Si", "Si", "Si", "Si", "Si", "Si", "Si", "Si", "Ni", "Ni", "Ni", "Nb", "Nb", "Si", "Ni", "Ni", "Ni", "Ni", "Ni", "Ni", "Ni", "Ni", "Ni", "Ni", "Ni", "Ni", "Ni", "Ni", "Ni", "Nb", "Nb", "Nb", "Nb", "Nb", "Nb", "Ni", "Ni", "Ni", "Ni", "Ni", "Ni", "Ni", "Ni", "Ni", "Ni", "Ni", "Ni", "Ni", "Ni", "Ni", "Ni", "Ni", "Ni", "Nb", "Nb", "Nb", "Nb", "Nb", "Nb", "Ni", "Ni", "Ni", "Ni", "Ni", "Ni", "Ni", "Ni", "Ni"], "cartesian_positions_angstrom": [[-6.13, 3.612, -16.776], [-2.017, 0.937, -16.758], [-10.235, 0.927, -16.771], [-2.044, 3.713, -16.759], [-10.204, 3.711, -16.77], [-6.129, 0.813, -16.713], [-12.279, 4.932, -16.176], [-12.274, 2.294, -16.117], [-8.241, 4.94, -15.913], [-4.016, 4.939, -15.903], [-8.161, 2.252, -16.004], [-4.095, 2.254, -15.993], [-6.128, 4.663, -14.527], [-2.003, 2.38, -14.601], [-10.245, 2.377, -14.597], [-1.846, 5.248, -14.418], [-10.421, 5.236, -14.419], [-6.133, 2.227, -14.458], [-12.285, 3.667, -13.891], [-8.406, 3.679, -13.688], [-3.843, 3.668, -13.676], [-12.274, 1.467, -13.571], [-8.047, 0.942, -13.6], [-4.219, 0.944, -13.596], [-1.683, 2.957, -12.471], [-10.598, 2.956, -12.471], [-6.139, 0.454, -12.235], [-0.012, 5.145, -12.255], [-9.262, 5.159, -12.166], [-7.329, 2.581, -12.169], [-4.95, 2.585, -12.168], [-3.008, 5.157, -12.162], [-10.722, 2.668, -10.525], [-1.564, 2.666, -10.524], [0.006, 5.278, -10.393], [-6.143, 0.029, -10.364], [-9.211, 5.309, -10.333], [-7.661, 2.668, -10.314], [-3.074, 5.307, -10.331], [-4.625, 2.667, -10.313], [-12.295, 1.774, -9.906], [-9.212, 1.784, -9.791], [-10.753, 4.41, -9.762], [-3.074, 1.783, -9.79], [-7.661, 4.442, -9.733], [-1.534, 4.408, -9.758], [-4.626, 4.441, -9.732], [-6.144, 1.779, -9.668], [-12.298, 1.778, -7.963], [-9.231, 1.777, -7.892], [-10.762, 4.423, -7.883], [-3.061, 1.777, -7.891], [-7.679, 4.445, -7.852], [-1.53, 4.422, -7.88], [-4.614, 4.445, -7.851], [-6.146, 1.779, -7.81], [-10.77, 0.887, -7.276], [-1.524, 0.886, -7.275], [-12.298, 3.535, -7.259], [-9.222, 3.548, -7.242], [-3.072, 3.547, -7.24], [-7.694, 0.89, -7.224], [-4.599, 0.89, -7.223], [-6.147, 3.56, -7.209], [-12.301, 3.541, -5.362], [-1.529, 0.885, -5.37], [-9.227, 3.549, -5.351], [-10.77, 0.885, -5.37], [-6.15, 3.556, -5.329], [-7.694, 0.889, -5.338], [-3.072, 3.549, -5.349], [-4.604, 0.889, -5.337], [-10.767, 4.437, -4.73], [-12.301, 1.771, -4.728], [-7.692, 4.44, -4.716], [-9.233, 1.774, -4.723], [-4.608, 4.44, -4.716], [-6.15, 1.776, -4.717], [-1.532, 4.437, -4.73], [-3.066, 1.774, -4.723], [-10.765, 4.44, -2.836], [-12.303, 1.776, -2.836], [-7.69, 4.44, -2.836], [-9.227, 1.776, -2.836], [-4.614, 4.44, -2.836], [-6.152, 1.776, -2.836], [-1.538, 4.44, -2.836], [-3.076, 1.776, -2.836], [-9.227, 5.327, -2.205], [-10.765, 2.664, -2.205], [-6.152, 5.327, -2.205], [-7.69, 2.664, -2.205], [-3.076, 5.327, -2.205], [-4.614, 2.664, -2.205], [0.0, 0.0, -2.205], [-1.538, 2.664, -2.205], [-9.227, 5.327, -0.312], [-10.765, 2.664, -0.312], [-6.152, 5.327, -0.312], [-7.69, 2.664, -0.312], [-3.076, 5.327, -0.312], [-4.614, 2.664, -0.312], [0.0, 0.0, -0.312], [-1.538, 2.664, -0.312], [-10.765, 4.44, 0.312], [-12.303, 1.776, 0.312], [-7.69, 4.44, 0.312], [-9.227, 1.776, 0.312], [-4.614, 4.44, 0.312], [-6.152, 1.776, 0.312], [-1.538, 4.44, 0.312], [-3.076, 1.776, 0.312], [-10.765, 4.44, 2.199], [-12.303, 1.776, 2.199], [-7.69, 4.44, 2.199], [-9.227, 1.776, 2.199], [-4.614, 4.44, 2.199], [-6.152, 1.776, 2.199], [-1.538, 4.44, 2.199], [-3.076, 1.776, 2.199], [-12.303, 3.552, 2.83], [-1.538, 0.888, 2.83], [-9.227, 3.552, 2.83], [-10.765, 0.888, 2.83], [-6.152, 3.552, 2.83], [-7.69, 0.888, 2.83], [-3.076, 3.552, 2.83], [-4.614, 0.888, 2.83], [-12.303, 3.56, 4.721], [-1.544, 0.893, 4.733], [-9.227, 3.552, 4.716], [-10.77, 0.894, 4.719], [-6.151, 3.56, 4.721], [-7.684, 0.894, 4.719], [-3.076, 3.557, 4.724], [-4.607, 0.893, 4.733], [-10.759, 4.447, 5.339], [-12.311, 1.787, 5.346], [-7.695, 4.447, 5.339], [-9.227, 1.772, 5.342], [-4.612, 4.44, 5.354], [-6.143, 1.787, 5.347], [-1.539, 4.44, 5.354], [-3.076, 1.793, 5.37], [-7.7, 4.45, 7.22], [-10.753, 4.45, 7.219], [-6.141, 1.795, 7.231], [-1.537, 4.446, 7.245], [-9.226, 1.769, 7.225], [-4.613, 4.446, 7.246], [-0.009, 1.795, 7.231], [-3.076, 1.809, 7.284], [-6.164, 5.34, 7.833], [-3.075, 0.024, 7.864], [-12.29, 5.34, 7.832], [-10.763, 2.674, 7.836], [-7.69, 2.674, 7.837], [-9.227, 5.325, 7.893], [-1.525, 2.683, 7.928], [-4.625, 2.683, 7.929], [-3.075, 0.04, 9.731], [-6.177, 5.328, 9.688], [-12.276, 5.327, 9.688], [-7.693, 2.669, 9.699], [-10.759, 2.668, 9.699], [-9.227, 5.303, 9.836], [-1.512, 2.692, 9.892], [-4.638, 2.692, 9.894], [-9.226, 1.823, 10.31], [-1.535, 4.55, 10.385], [-4.616, 4.551, 10.387], [-12.193, 1.707, 10.415], [-6.261, 1.707, 10.418], [-7.625, 4.401, 10.474], [-10.827, 4.401, 10.474], [-3.074, 1.751, 10.531], [-9.223, 0.171, 11.995], [-0.911, 0.066, 12.384], [-5.226, 0.064, 12.391], [-5.008, 2.807, 12.395], [-1.134, 2.808, 12.392], [-9.221, 2.709, 12.568], [-7.272, 4.066, 12.773], [-11.171, 4.065, 12.772], [-7.142, 1.455, 12.86], [-3.07, 1.403, 12.892], [-11.299, 1.456, 12.86], [-3.07, 4.345, 13.043], [-9.217, 1.407, 14.367], [-9.219, 4.117, 14.369], [-1.036, 1.421, 14.456], [-5.104, 1.42, 14.461], [-1.015, 4.154, 14.475], [-5.124, 4.15, 14.48], [-3.072, 2.799, 15.032], [-7.148, 2.789, 14.982], [-11.289, 2.79, 14.98], [-7.171, 0.118, 15.145], [-11.268, 0.12, 15.134], [-3.069, 0.146, 15.308], [-5.121, 2.794, 16.617], [-9.213, 2.784, 16.542], [-1.023, 2.798, 16.604], [-5.141, 0.133, 16.763], [-9.221, 0.123, 16.672], [-0.995, 0.137, 16.755], [-3.072, 4.137, 17.446], [-7.18, 4.139, 17.384], [-11.258, 4.134, 17.36], [-3.072, 1.457, 17.454], [-7.181, 1.436, 17.376], [-11.257, 1.453, 17.354], [-5.126, 4.116, 18.869], [-9.218, 4.108, 18.808], [-1.016, 4.122, 18.855], [-5.131, 1.469, 18.869], [-9.216, 1.48, 18.81], [-1.012, 1.483, 18.857], [-3.076, 2.798, 19.567], [-7.169, 2.79, 19.505], [-11.268, 2.798, 19.476], [-3.071, 0.131, 19.702], [-7.173, 0.123, 19.662], [-11.267, 0.137, 19.603], [-5.127, 2.789, 21.062], [-9.21, 2.808, 21.015], [-1.024, 2.813, 21.044], [-5.127, 0.11, 21.233], [-9.223, 0.147, 21.19], [-1.013, 0.151, 21.211], [-3.073, 4.12, 21.903], [-7.176, 4.121, 21.886], [-11.267, 4.137, 21.797], [-3.071, 1.467, 21.892], [-7.177, 1.46, 21.872], [-11.266, 1.472, 21.793]]}}, {"contact_face": "(011)", "contact_strains_percent": [3.9, -3.5], "area_angstrom2": 57.4, "formula": "C56Nb12Ni41Si62", "electron_barrier_eV": 1.46, "hole_barrier_eV": 1.68, "interface_energy_J_per_m2": 1.67, "rough_electron_barrier_at_the_opposite_face_eV": 1.64, "k_mesh": [4, 4, 1], "largest_force_eV_per_angstrom": 0.096, "relaxation_settled": true, "thickest_mixed_layer_angstrom": 0.0, "contact_atoms": 53, "contact_atoms_over_3.6_angstrom_from_the_semiconductors": 29, "structure_from_the_learned_potential": {"lattice_angstrom": [[-1.538, 7.991, 0.0], [-6.152, -5.327, 0.0], [-1.239, 0.543, 32.901]], "species": ["Ni", "Ni", "Nb", "Nb", "Nb", "Nb", "Ni", "Ni", "Ni", "Ni", "Ni", "Ni", "Ni", "Si", "Ni", "Si", "Si", "Si", "Si", "Si", "C", "C", "C", "C", "C", "C", "C", "Si", "Si", "Si", "Si", "Si", "Si", "Si", "C", "C", "C", "C", "C", "C", "C", "Si", "Si", "Si", "Si", "Si", "Si", "Si", "C", "C", "C", "C", "C", "C", "C", "Si", "Si", "Si", "Si", "Si", "Si", "Si", "C", "C", "C", "C", "C", "C", "C", "Si", "Si", "Si", "Si", "Si", "Si", "Si", "C", "C", "C", "C", "C", "C", "C", "Si", "Si", "Si", "Si", "Si", "Si", "Si", "C", "C", "C", "C", "C", "C", "C", "Si", "Si", "Si", "Si", "Si", "Si", "Si", "C", "C", "C", "C", "C", "C", "C", "Si", "Si", "Si", "Si", "Si", "Si", "Si", "C", "C", "C", "C", "C", "C", "C", "Si", "Si", "Si", "Si", "Si", "Si", "Si", "Ni", "Ni", "Ni", "Ni", "Ni", "Ni", "Ni", "Ni", "Ni", "Nb", "Nb", "Nb", "Nb", "Ni", "Ni", "Ni", "Ni", "Ni", "Ni", "Ni", "Ni", "Ni", "Ni", "Ni", "Ni", "Nb", "Nb", "Nb", "Nb", "Ni", "Ni", "Ni", "Ni", "Ni", "Ni", "Ni", "Ni", "Ni", "Ni"], "cartesian_positions_angstrom": [[-5.196, 1.792, -13.0], [-2.112, 4.583, -12.963], [-4.766, 4.306, -12.879], [-1.563, 6.973, -12.74], [-0.79, 2.628, -12.078], [-3.447, -0.051, -12.056], [-6.068, -0.271, -11.896], [-3.564, 5.863, -11.376], [-3.128, 3.328, -11.243], [-6.41, 3.276, -11.161], [-4.591, -2.246, -11.077], [-1.176, 0.334, -10.953], [-4.696, 1.607, -10.7], [-4.662, 4.371, -9.913], [-1.417, 4.755, -9.853], [-2.66, 1.674, -9.818], [-5.069, -0.542, -9.767], [-6.085, -3.442, -9.728], [-6.593, 1.536, -9.665], [-2.82, 6.654, -9.544], [-4.625, 4.424, -7.963], [-3.01, 1.76, -7.912], [-4.651, -0.846, -7.906], [-6.134, -3.542, -7.853], [-1.533, 4.462, -7.863], [-6.191, 1.776, -7.814], [-1.542, -0.936, -7.766], [-3.048, 3.561, -7.322], [-3.126, -1.789, -7.283], [-4.601, 0.918, -7.274], [-6.18, -1.746, -7.249], [-6.142, 3.547, -7.254], [-1.517, 0.869, -7.228], [-1.531, 6.17, -7.141], [-1.53, 0.885, -5.345], [-3.082, 3.55, -5.385], [-6.152, -1.775, -5.349], [-1.537, 6.212, -5.285], [-3.096, -1.784, -5.373], [-4.602, 0.895, -5.368], [-6.146, 3.554, -5.358], [-6.144, -3.549, -4.724], [-1.545, 4.427, -4.722], [-4.618, -0.884, -4.73], [-6.142, 1.778, -4.72], [-1.549, -0.893, -4.721], [-3.073, 1.782, -4.732], [-4.612, 4.435, -4.733], [-6.152, -3.552, -2.836], [-1.538, 4.44, -2.836], [-4.614, -0.888, -2.836], [-6.152, 1.776, -2.836], [-1.538, -0.888, -2.836], [-3.076, 1.776, -2.836], [-4.614, 4.44, -2.836], [-4.614, -2.664, -2.205], [-6.152, 0.0, -2.205], [-3.076, 0.0, -2.205], [-4.614, 2.664, -2.205], [0.0, 0.0, -2.205], [-1.538, 2.664, -2.205], [-3.076, 5.327, -2.205], [-4.614, -2.664, -0.312], [-6.152, 0.0, -0.312], [-3.076, 0.0, -0.312], [-4.614, 2.664, -0.312], [0.0, 0.0, -0.312], [-1.538, 2.664, -0.312], [-3.076, 5.327, -0.312], [-6.152, -3.552, 0.312], [-1.538, 4.44, 0.312], [-4.614, -0.888, 0.312], [-6.152, 1.776, 0.312], [-1.538, -0.888, 0.312], [-3.076, 1.776, 0.312], [-4.614, 4.44, 0.312], [-6.152, -3.552, 2.199], [-1.538, 4.44, 2.199], [-4.614, -0.888, 2.199], [-6.152, 1.776, 2.199], [-1.538, -0.888, 2.199], [-3.076, 1.776, 2.199], [-4.614, 4.44, 2.199], [-1.538, 0.888, 2.83], [-3.076, 3.552, 2.83], [-6.152, -1.776, 2.83], [-1.538, 6.215, 2.83], [-3.076, -1.776, 2.83], [-4.614, 0.888, 2.83], [-6.152, 3.552, 2.83], [-1.541, 0.892, 4.723], [-3.072, 3.555, 4.726], [-6.151, -1.778, 4.724], [-1.534, 6.223, 4.729], [-3.077, -1.776, 4.73], [-4.618, 0.889, 4.729], [-6.149, 3.547, 4.726], [-6.149, -3.558, 5.343], [-1.53, 4.447, 5.345], [-4.619, -0.887, 5.351], [-6.149, 1.778, 5.37], [-1.537, -0.881, 5.344], [-3.083, 1.779, 5.348], [-4.613, 4.434, 5.346], [-6.146, -3.566, 7.229], [-1.537, -0.875, 7.228], [-4.613, 4.429, 7.234], [-1.525, 4.456, 7.236], [-3.087, 1.779, 7.24], [-4.625, -0.889, 7.243], [-6.144, 1.782, 7.285], [-1.531, 2.663, 7.81], [-3.087, 5.343, 7.831], [-4.608, -2.669, 7.855], [-3.084, -0.01, 7.858], [-1.542, 7.984, 7.906], [-6.14, 0.011, 7.914], [-4.609, 2.673, 7.923], [-1.528, 2.655, 9.662], [-3.105, 5.357, 9.696], [-4.602, -2.682, 9.73], [-3.094, -0.041, 9.741], [-1.552, 7.983, 9.842], [-4.614, 2.659, 9.853], [-6.13, 0.011, 9.856], [-1.616, 4.456, 10.236], [-3.003, 1.699, 10.328], [-6.128, -3.525, 10.36], [-4.59, 4.522, 10.47], [-1.588, -0.898, 10.492], [-4.588, -0.961, 10.514], [-6.17, 1.807, 10.583], [-1.516, 2.846, 11.782], [-4.165, 2.739, 11.905], [-6.704, -0.034, 11.958], [-2.948, -1.649, 12.308], [-6.099, -4.274, 12.513], [-5.39, -1.89, 12.602], [-2.466, 0.814, 12.6], [-2.807, 4.427, 13.148], [-6.014, 1.866, 13.207], [-2.328, 6.877, 13.408], [-5.395, 4.312, 13.455], [-4.293, -0.151, 13.974], [-1.197, 2.493, 14.171], [-3.772, 2.365, 14.265], [-6.847, -0.282, 14.312], [-5.708, -4.733, 14.984], [-2.614, -2.043, 14.939], [-2.034, 0.335, 15.206], [-5.091, -2.294, 15.214], [-5.614, 1.412, 15.639], [-2.58, 4.095, 15.636], [-1.942, 6.48, 15.97], [-5.027, 3.821, 15.928], [-0.809, 2.027, 16.624], [-3.874, -0.594, 16.55], [-6.452, -0.738, 16.776], [-3.382, 1.917, 16.79], [-6.772, 2.807, 17.488], [-3.783, 5.406, 17.481], [-1.659, -0.076, 17.658], [-4.832, -2.619, 17.627], [-5.151, 0.878, 18.329], [-2.097, 3.55, 18.304], [-1.498, 5.974, 18.552], [-4.441, 3.2, 18.855], [-3.563, -1.001, 19.015], [-0.512, 1.702, 19.053], [-6.072, -1.206, 19.351], [-2.884, 1.344, 19.265]]}, "structure_relaxed_in_r2scan": {"lattice_angstrom": [[-1.538, 7.991, 0.0], [-6.152, -5.327, 0.0], [-1.219, 0.591, 32.876]], "species": ["Ni", "Ni", "Nb", "Nb", "Nb", "Nb", "Ni", "Ni", "Ni", "Ni", "Ni", "Ni", "Ni", "Si", "Ni", "Si", "Si", "Si", "Si", "Si", "C", "C", "C", "C", "C", "C", "C", "Si", "Si", "Si", "Si", "Si", "Si", "Si", "C", "C", "C", "C", "C", "C", "C", "Si", "Si", "Si", "Si", "Si", "Si", "Si", "C", "C", "C", "C", "C", "C", "C", "Si", "Si", "Si", "Si", "Si", "Si", "Si", "C", "C", "C", "C", "C", "C", "C", "Si", "Si", "Si", "Si", "Si", "Si", "Si", "C", "C", "C", "C", "C", "C", "C", "Si", "Si", "Si", "Si", "Si", "Si", "Si", "C", "C", "C", "C", "C", "C", "C", "Si", "Si", "Si", "Si", "Si", "Si", "Si", "C", "C", "C", "C", "C", "C", "C", "Si", "Si", "Si", "Si", "Si", "Si", "Si", "C", "C", "C", "C", "C", "C", "C", "Si", "Si", "Si", "Si", "Si", "Si", "Si", "Ni", "Ni", "Ni", "Ni", "Ni", "Ni", "Ni", "Ni", "Ni", "Nb", "Nb", "Nb", "Nb", "Ni", "Ni", "Ni", "Ni", "Ni", "Ni", "Ni", "Ni", "Ni", "Ni", "Ni", "Ni", "Nb", "Nb", "Nb", "Nb", "Ni", "Ni", "Ni", "Ni", "Ni", "Ni", "Ni", "Ni", "Ni", "Ni"], "cartesian_positions_angstrom": [[-5.247, 1.753, -13.006], [-2.138, 4.55, -12.945], [-4.738, 4.236, -12.834], [-1.593, 6.904, -12.69], [-0.85, 2.626, -12.029], [-3.478, -0.052, -12.058], [-6.097, -0.284, -11.872], [-3.609, 5.881, -11.327], [-3.071, 3.433, -11.098], [-6.429, 3.247, -11.16], [-4.644, -2.27, -11.056], [-1.199, 0.345, -10.967], [-4.649, 1.66, -10.729], [-4.706, 4.381, -9.876], [-1.406, 4.788, -9.859], [-2.666, 1.683, -9.799], [-5.026, -0.525, -9.767], [-6.077, -3.503, -9.713], [-6.524, 1.506, -9.666], [-2.78, 6.687, -9.545], [-4.633, 4.424, -7.955], [-3.008, 1.758, -7.909], [-4.643, -0.841, -7.913], [-6.136, -3.542, -7.858], [-1.536, 4.464, -7.868], [-6.186, 1.776, -7.811], [-1.526, -0.925, -7.776], [-3.051, 3.56, -7.321], [-3.113, -1.784, -7.289], [-4.596, 0.916, -7.268], [-6.175, -1.741, -7.26], [-6.145, 3.55, -7.249], [-1.517, 0.877, -7.224], [-1.529, 6.17, -7.146], [-1.528, 0.886, -5.34], [-3.083, 3.553, -5.382], [-6.151, -1.774, -5.353], [-1.534, 6.211, -5.288], [-3.092, -1.78, -5.375], [-4.603, 0.897, -5.362], [-6.148, 3.554, -5.354], [-6.145, -3.548, -4.724], [-1.543, 4.428, -4.722], [-4.616, -0.885, -4.733], [-6.143, 1.779, -4.719], [-1.545, -0.892, -4.722], [-3.073, 1.784, -4.733], [-4.612, 4.438, -4.735], [-6.152, -3.552, -2.836], [-1.538, 4.44, -2.836], [-4.614, -0.888, -2.836], [-6.152, 1.776, -2.836], [-1.538, -0.888, -2.836], [-3.076, 1.776, -2.836], [-4.614, 4.44, -2.836], [-4.614, -2.664, -2.205], [-6.152, 0.0, -2.205], [-3.076, 0.0, -2.205], [-4.614, 2.664, -2.205], [0.0, 0.0, -2.205], [-1.538, 2.664, -2.205], [-3.076, 5.327, -2.205], [-4.614, -2.664, -0.312], [-6.152, 0.0, -0.312], [-3.076, 0.0, -0.312], [-4.614, 2.664, -0.312], [0.0, 0.0, -0.312], [-1.538, 2.664, -0.312], [-3.076, 5.327, -0.312], [-6.152, -3.552, 0.312], [-1.538, 4.44, 0.312], [-4.614, -0.888, 0.312], [-6.152, 1.776, 0.312], [-1.538, -0.888, 0.312], [-3.076, 1.776, 0.312], [-4.614, 4.44, 0.312], [-6.152, -3.552, 2.199], [-1.538, 4.44, 2.199], [-4.614, -0.888, 2.199], [-6.152, 1.776, 2.199], [-1.538, -0.888, 2.199], [-3.076, 1.776, 2.199], [-4.614, 4.44, 2.199], [-1.538, 0.888, 2.83], [-3.076, 3.552, 2.83], [-6.152, -1.776, 2.83], [-1.538, 6.215, 2.83], [-3.076, -1.776, 2.83], [-4.614, 0.888, 2.83], [-6.152, 3.552, 2.83], [-1.542, 0.887, 4.721], [-3.074, 3.55, 4.724], [-6.152, -1.782, 4.722], [-1.536, 6.218, 4.726], [-3.077, -1.779, 4.73], [-4.618, 0.885, 4.727], [-6.152, 3.544, 4.723], [-6.152, -3.562, 5.341], [-1.532, 4.442, 5.342], [-4.619, -0.891, 5.35], [-6.15, 1.774, 5.363], [-1.537, -0.885, 5.345], [-3.082, 1.773, 5.347], [-4.614, 4.43, 5.344], [-6.151, -3.57, 7.225], [-1.538, -0.885, 7.23], [-4.616, 4.423, 7.229], [-1.531, 4.445, 7.23], [-3.084, 1.771, 7.237], [-4.624, -0.896, 7.242], [-6.147, 1.776, 7.272], [-1.534, 2.657, 7.818], [-3.09, 5.33, 7.832], [-4.613, -2.68, 7.853], [-3.083, -0.016, 7.862], [-1.543, 7.979, 7.897], [-6.145, 0.003, 7.898], [-4.608, 2.663, 7.909], [-1.528, 2.644, 9.681], [-3.101, 5.34, 9.697], [-4.608, -2.702, 9.723], [-3.095, -0.047, 9.748], [-1.551, 7.968, 9.824], [-4.604, 2.65, 9.832], [-6.128, -0.006, 9.825], [-1.606, 4.448, 10.238], [-3.009, 1.697, 10.345], [-6.131, -3.544, 10.371], [-4.598, 4.512, 10.471], [-1.582, -0.92, 10.487], [-4.597, -0.98, 10.501], [-6.161, 1.79, 10.522], [-1.494, 2.88, 11.831], [-4.235, 2.747, 11.894], [-6.712, 0.048, 11.944], [-2.966, -1.62, 12.294], [-6.102, -4.241, 12.54], [-5.397, -1.832, 12.638], [-2.458, 0.862, 12.637], [-2.82, 4.44, 13.149], [-6.025, 1.876, 13.288], [-2.318, 6.87, 13.405], [-5.414, 4.35, 13.453], [-4.268, -0.105, 13.991], [-1.199, 2.497, 14.217], [-3.774, 2.394, 14.286], [-6.825, -0.308, 14.317], [-5.718, -4.719, 15.004], [-2.612, -2.041, 14.952], [-2.019, 0.328, 15.229], [-5.093, -2.269, 15.216], [-5.608, 1.413, 15.655], [-2.583, 4.109, 15.647], [-1.937, 6.478, 15.976], [-5.029, 3.834, 15.933], [-0.81, 2.043, 16.66], [-3.879, -0.569, 16.567], [-6.451, -0.732, 16.787], [-3.38, 1.933, 16.798], [-6.771, 2.817, 17.487], [-3.776, 5.414, 17.488], [-1.644, -0.077, 17.665], [-4.812, -2.628, 17.628], [-5.141, 0.879, 18.296], [-2.09, 3.541, 18.31], [-1.479, 5.965, 18.551], [-4.427, 3.175, 18.882], [-3.567, -0.999, 19.025], [-0.479, 1.682, 19.104], [-6.078, -1.211, 19.355], [-2.856, 1.348, 19.273]]}}, {"contact_face": "(100)", "contact_strains_percent": [5.2, 2.3], "area_angstrom2": 49.2, "formula": "C48Nb14Ni41Si54", "electron_barrier_eV": 1.57, "hole_barrier_eV": 1.57, "interface_energy_J_per_m2": 1.48, "rough_electron_barrier_at_the_opposite_face_eV": 1.41, "k_mesh": [6, 4, 1], "largest_force_eV_per_angstrom": 0.143, "relaxation_settled": true, "thickest_mixed_layer_angstrom": 0.3, "contact_atoms": 55, "contact_atoms_over_3.6_angstrom_from_the_semiconductors": 36, "structure_from_the_learned_potential": {"lattice_angstrom": [[0.0, 5.327, 0.0], [-9.227, 0.0, 0.0], [3.848, 1.169, 36.256]], "species": ["Nb", "Nb", "Ni", "Ni", "Ni", "Ni", "Ni", "Ni", "Ni", "Nb", "Ni", "Ni", "Ni", "Ni", "Ni", "Nb", "Si", "Si", "Si", "Si", "Si", "C", "C", "C", "C", "C", "C", "Si", "Si", "Si", "Si", "Si", "Si", "C", "C", "C", "C", "C", "C", "Si", "Si", "Si", "Si", "Si", "Si", "C", "C", "C", "C", "C", "C", "Si", "Si", "Si", "Si", "Si", "Si", "C", "C", "C", "C", "C", "C", "Si", "Si", "Si", "Si", "Si", "Si", "C", "C", "C", "C", "C", "C", "Si", "Si", "Si", "Si", "Si", "Si", "C", "C", "C", "C", "C", "C", "Si", "Si", "Si", "Si", "Si", "Si", "C", "C", "C", "C", "C", "C", "Si", "Si", "Si", "Si", "Si", "Si", "C", "C", "C", "C", "C", "C", "Si", "Si", "Si", "Si", "Si", "Si", "Ni", "Nb", "Ni", "Ni", "Ni", "Nb", "Ni", "Si", "Ni", "Ni", "Ni", "Ni", "Ni", "Nb", "Ni", "Nb", "Ni", "Ni", "Ni", "Ni", "Ni", "Ni", "Nb", "Nb", "Ni", "Ni", "Ni", "Ni", "Ni", "Ni", "Nb", "Nb", "Ni", "Ni", "Ni", "Ni", "Ni", "Ni", "Nb", "Nb"], "cartesian_positions_angstrom": [[-0.344, 4.361, -13.458], [-4.956, 4.314, -13.501], [-2.724, 2.983, -13.515], [-2.738, 0.278, -13.51], [-0.026, 1.69, -13.394], [-4.921, 1.668, -13.317], [-7.167, 0.355, -13.271], [-7.189, 3.016, -13.228], [-2.056, 4.246, -11.635], [-1.725, 1.574, -11.627], [-6.313, 4.389, -11.324], [-4.092, 0.394, -11.34], [-4.11, 2.956, -11.336], [-8.774, 3.16, -11.198], [-8.546, 0.397, -11.204], [-6.356, 1.747, -11.042], [-1.047, 4.679, -9.83], [-4.748, 4.36, -9.75], [-7.655, 4.348, -9.649], [-3.259, 1.731, -9.68], [-9.322, 1.762, -9.626], [-1.486, 4.459, -7.935], [-4.624, 4.431, -7.886], [-6.166, 1.768, -7.942], [-7.677, 4.429, -7.807], [-3.108, 1.768, -7.838], [-9.235, 1.787, -7.792], [-3.061, 3.57, -7.292], [-7.642, 0.909, -7.255], [-4.686, 0.898, -7.267], [-6.144, 3.481, -7.252], [-1.55, 0.888, -7.223], [-9.218, 3.565, -7.196], [-9.23, 3.555, -5.328], [-1.545, 0.883, -5.345], [-6.145, 3.546, -5.35], [-7.688, 0.888, -5.348], [-3.065, 3.56, -5.384], [-4.621, 0.883, -5.359], [-7.679, 4.443, -4.72], [-9.225, 1.769, -4.719], [-4.613, 4.44, -4.731], [-6.153, 1.773, -4.722], [-1.541, 4.439, -4.714], [-3.086, 1.776, -4.733], [-7.69, 4.44, -2.836], [-9.227, 1.776, -2.836], [-4.614, 4.44, -2.836], [-6.152, 1.776, -2.836], [-1.538, 4.44, -2.836], [-3.076, 1.776, -2.836], [-6.152, 5.327, -2.205], [-7.69, 2.664, -2.205], [-3.076, 5.327, -2.205], [-4.614, 2.664, -2.205], [0.0, 0.0, -2.205], [-1.538, 2.664, -2.205], [-6.152, 5.327, -0.312], [-7.69, 2.664, -0.312], [-3.076, 5.327, -0.312], [-4.614, 2.664, -0.312], [0.0, 0.0, -0.312], [-1.538, 2.664, -0.312], [-7.69, 4.44, 0.312], [-9.227, 1.776, 0.312], [-4.614, 4.44, 0.312], [-6.152, 1.776, 0.312], [-1.538, 4.44, 0.312], [-3.076, 1.776, 0.312], [-7.69, 4.44, 2.199], [-9.227, 1.776, 2.199], [-4.614, 4.44, 2.199], [-6.152, 1.776, 2.199], [-1.538, 4.44, 2.199], [-3.076, 1.776, 2.199], [-9.227, 3.552, 2.83], [-1.538, 0.888, 2.83], [-6.152, 3.552, 2.83], [-7.69, 0.888, 2.83], [-3.076, 3.552, 2.83], [-4.614, 0.888, 2.83], [-9.226, 3.55, 4.73], [-1.531, 0.889, 4.73], [-6.153, 3.555, 4.723], [-7.694, 0.886, 4.733], [-3.073, 3.556, 4.72], [-4.614, 0.895, 4.721], [-7.691, 4.435, 5.36], [-9.225, 1.781, 5.369], [-4.613, 4.446, 5.334], [-6.159, 1.779, 5.345], [-1.536, 4.438, 5.351], [-3.069, 1.778, 5.34], [-4.611, 4.447, 7.208], [-3.067, 1.774, 7.222], [-6.161, 1.779, 7.235], [-1.536, 4.439, 7.242], [-7.691, 4.433, 7.261], [-9.225, 1.79, 7.282], [-4.609, 2.668, 7.818], [-3.077, 5.324, 7.853], [-6.141, 5.327, 7.853], [-0.006, 5.332, 7.879], [-1.554, 2.672, 7.897], [-7.676, 2.664, 7.921], [-4.61, 2.66, 9.668], [-6.132, 5.319, 9.737], [-3.09, 5.302, 9.744], [-0.012, 0.016, 9.769], [-1.581, 2.67, 9.823], [-7.672, 2.661, 9.902], [-7.687, 4.494, 10.377], [-3.156, 1.72, 10.39], [-6.042, 1.733, 10.403], [-4.616, 4.396, 10.42], [-1.542, 4.471, 10.459], [-0.044, 1.78, 10.475], [-2.619, 0.18, 12.484], [-7.229, 2.828, 12.536], [-4.867, 1.532, 12.523], [-0.373, 4.188, 12.573], [-4.806, 4.11, 12.636], [-2.517, 2.859, 12.724], [-0.255, 1.62, 12.688], [-7.553, 0.167, 12.722], [-3.428, 1.464, 14.632], [-8.04, 4.172, 14.634], [-5.642, 2.834, 14.63], [-3.41, 4.22, 14.678], [-8.011, 1.516, 14.688], [-1.166, 0.178, 14.656], [-0.988, 2.847, 14.71], [-5.719, 0.189, 14.668], [-4.867, 1.545, 16.7], [-0.256, 1.53, 16.709], [-4.872, 4.149, 16.705], [-0.251, 4.148, 16.701], [-2.697, 0.186, 16.711], [-7.299, 0.175, 16.695], [-2.55, 2.838, 16.725], [-7.14, 2.853, 16.717], [-3.405, 4.213, 18.767], [-8.023, 4.202, 18.748], [-3.404, 1.48, 18.768], [-8.022, 1.482, 18.748], [-5.56, 2.846, 18.76], [-0.991, 2.843, 18.737], [-5.74, 0.184, 18.745], [-1.136, 0.179, 18.755], [-4.828, 1.546, 20.824], [-0.277, 1.576, 20.76], [-4.839, 4.166, 20.827], [-0.272, 4.1, 20.757], [-2.709, 0.185, 20.837], [-7.308, 0.168, 20.781], [-2.548, 2.854, 20.852], [-7.101, 2.832, 20.79]]}, "structure_relaxed_in_r2scan": {"lattice_angstrom": [[0.0, 5.327, 0.0], [-9.227, 0.0, 0.0], [3.79, 1.124, 36.249]], "species": ["Nb", "Nb", "Ni", "Ni", "Ni", "Ni", "Ni", "Ni", "Ni", "Nb", "Ni", "Ni", "Ni", "Ni", "Ni", "Nb", "Si", "Si", "Si", "Si", "Si", "C", "C", "C", "C", "C", "C", "Si", "Si", "Si", "Si", "Si", "Si", "C", "C", "C", "C", "C", "C", "Si", "Si", "Si", "Si", "Si", "Si", "C", "C", "C", "C", "C", "C", "Si", "Si", "Si", "Si", "Si", "Si", "C", "C", "C", "C", "C", "C", "Si", "Si", "Si", "Si", "Si", "Si", "C", "C", "C", "C", "C", "C", "Si", "Si", "Si", "Si", "Si", "Si", "C", "C", "C", "C", "C", "C", "Si", "Si", "Si", "Si", "Si", "Si", "C", "C", "C", "C", "C", "C", "Si", "Si", "Si", "Si", "Si", "Si", "C", "C", "C", "C", "C", "C", "Si", "Si", "Si", "Si", "Si", "Si", "Ni", "Nb", "Ni", "Ni", "Ni", "Nb", "Ni", "Si", "Ni", "Ni", "Ni", "Ni", "Ni", "Nb", "Ni", "Nb", "Ni", "Ni", "Ni", "Ni", "Ni", "Ni", "Nb", "Nb", "Ni", "Ni", "Ni", "Ni", "Ni", "Ni", "Nb", "Nb", "Ni", "Ni", "Ni", "Ni", "Ni", "Ni", "Nb", "Nb"], "cartesian_positions_angstrom": [[-0.327, 4.367, -13.435], [-4.985, 4.325, -13.486], [-2.729, 2.984, -13.487], [-2.748, 0.275, -13.494], [-0.051, 1.699, -13.386], [-4.915, 1.682, -13.273], [-7.176, 0.374, -13.222], [-7.191, 2.997, -13.138], [-2.037, 4.257, -11.6], [-1.736, 1.564, -11.607], [-6.286, 4.436, -11.294], [-4.094, 0.407, -11.302], [-4.123, 2.995, -11.299], [-8.804, 3.191, -11.154], [-8.532, 0.394, -11.157], [-6.325, 1.769, -10.696], [-1.033, 4.681, -9.802], [-4.774, 4.394, -9.709], [-7.617, 4.322, -9.617], [-3.279, 1.746, -9.673], [-9.285, 1.768, -9.603], [-1.48, 4.461, -7.938], [-4.618, 4.444, -7.864], [-6.175, 1.79, -7.982], [-7.673, 4.437, -7.787], [-3.112, 1.766, -7.838], [-9.235, 1.79, -7.778], [-3.061, 3.566, -7.291], [-7.646, 0.913, -7.251], [-4.689, 0.91, -7.267], [-6.142, 3.504, -7.241], [-1.549, 0.891, -7.227], [-9.212, 3.568, -7.191], [-9.229, 3.558, -5.322], [-1.547, 0.882, -5.344], [-6.146, 3.543, -5.34], [-7.687, 0.895, -5.344], [-3.063, 3.562, -5.379], [-4.624, 0.888, -5.356], [-7.681, 4.447, -4.721], [-9.228, 1.774, -4.72], [-4.612, 4.442, -4.734], [-6.151, 1.774, -4.717], [-1.54, 4.44, -4.714], [-3.084, 1.78, -4.734], [-7.69, 4.44, -2.836], [-9.227, 1.776, -2.836], [-4.614, 4.44, -2.836], [-6.152, 1.776, -2.836], [-1.538, 4.44, -2.836], [-3.076, 1.776, -2.836], [-6.152, 5.327, -2.205], [-7.69, 2.664, -2.205], [-3.076, 5.327, -2.205], [-4.614, 2.664, -2.205], [0.0, 0.0, -2.205], [-1.538, 2.664, -2.205], [-6.152, 5.327, -0.312], [-7.69, 2.664, -0.312], [-3.076, 5.327, -0.312], [-4.614, 2.664, -0.312], [0.0, 0.0, -0.312], [-1.538, 2.664, -0.312], [-7.69, 4.44, 0.312], [-9.227, 1.776, 0.312], [-4.614, 4.44, 0.312], [-6.152, 1.776, 0.312], [-1.538, 4.44, 0.312], [-3.076, 1.776, 0.312], [-7.69, 4.44, 2.199], [-9.227, 1.776, 2.199], [-4.614, 4.44, 2.199], [-6.152, 1.776, 2.199], [-1.538, 4.44, 2.199], [-3.076, 1.776, 2.199], [-9.227, 3.552, 2.83], [-1.538, 0.888, 2.83], [-6.152, 3.552, 2.83], [-7.69, 0.888, 2.83], [-3.076, 3.552, 2.83], [-4.614, 0.888, 2.83], [-9.219, 3.549, 4.727], [-1.522, 0.89, 4.725], [-6.145, 3.556, 4.722], [-7.685, 0.884, 4.733], [-3.066, 3.554, 4.718], [-4.608, 0.896, 4.72], [-7.683, 4.433, 5.362], [-9.214, 1.782, 5.368], [-4.603, 4.447, 5.336], [-6.151, 1.781, 5.348], [-1.527, 4.441, 5.35], [-3.06, 1.777, 5.339], [-4.603, 4.448, 7.21], [-3.057, 1.774, 7.216], [-6.149, 1.782, 7.238], [-1.525, 4.44, 7.236], [-7.677, 4.436, 7.264], [-9.209, 1.784, 7.278], [-4.592, 2.668, 7.822], [-3.064, 5.324, 7.852], [-6.129, 5.331, 7.863], [0.005, 5.33, 7.884], [-1.541, 2.672, 7.882], [-7.664, 2.667, 7.924], [-4.583, 2.661, 9.671], [-6.125, 5.323, 9.744], [-3.077, 5.293, 9.743], [-0.003, 0.016, 9.771], [-1.565, 2.669, 9.792], [-7.659, 2.665, 9.907], [-7.675, 4.511, 10.39], [-3.129, 1.713, 10.394], [-6.019, 1.737, 10.413], [-4.607, 4.391, 10.431], [-1.534, 4.455, 10.464], [-0.044, 1.784, 10.475], [-2.718, 0.143, 12.475], [-7.345, 2.764, 12.52], [-4.984, 1.51, 12.549], [-0.528, 4.106, 12.618], [-4.949, 4.068, 12.647], [-2.677, 2.829, 12.783], [-0.396, 1.562, 12.683], [-7.693, 0.106, 12.748], [-3.516, 1.426, 14.666], [-8.139, 4.114, 14.656], [-5.756, 2.798, 14.637], [-3.508, 4.197, 14.705], [-8.101, 1.508, 14.697], [-1.236, 0.135, 14.652], [-1.097, 2.801, 14.737], [-5.818, 0.145, 14.698], [-4.953, 1.514, 16.713], [-0.357, 1.493, 16.734], [-4.961, 4.111, 16.724], [-0.356, 4.122, 16.725], [-2.779, 0.154, 16.73], [-7.406, 0.14, 16.716], [-2.641, 2.809, 16.742], [-7.223, 2.813, 16.742], [-3.468, 4.179, 18.796], [-8.101, 4.163, 18.773], [-3.464, 1.454, 18.796], [-8.098, 1.457, 18.776], [-5.622, 2.811, 18.778], [-1.068, 2.811, 18.759], [-5.81, 0.153, 18.75], [-1.214, 0.151, 18.774], [-4.904, 1.502, 20.833], [-0.36, 1.541, 20.781], [-4.914, 4.145, 20.832], [-0.357, 4.084, 20.78], [-2.782, 0.149, 20.867], [-7.351, 0.132, 20.797], [-2.619, 2.822, 20.902], [-7.162, 2.801, 20.807]]}}, {"contact_face": "(101)", "contact_strains_percent": [5.2, -0.4], "area_angstrom2": 32.8, "formula": "C34Nb8Ni24Si36", "electron_barrier_eV": 1.59, "hole_barrier_eV": 1.54, "interface_energy_J_per_m2": 1.61, "rough_electron_barrier_at_the_opposite_face_eV": 1.23, "k_mesh": [6, 4, 1], "largest_force_eV_per_angstrom": 0.032, "relaxation_settled": true, "thickest_mixed_layer_angstrom": 0.0, "contact_atoms": 32, "contact_atoms_over_3.6_angstrom_from_the_semiconductors": 17, "structure_from_the_learned_potential": {"lattice_angstrom": [[0.0, 5.327, 0.0], [-6.152, 0.0, 0.0], [2.571, -1.157, 34.539]], "species": ["Ni", "Ni", "Nb", "Ni", "Nb", "Ni", "Ni", "Ni", "Ni", "Ni", "Si", "Si", "Si", "Si", "C", "C", "C", "C", "Si", "Si", "Si", "Si", "C", "C", "C", "C", "Si", "Si", "Si", "Si", "C", "C", "C", "C", "Si", "Si", "Si", "Si", "C", "C", "C", "C", "Si", "Si", "Si", "Si", "C", "C", "C", "C", "Si", "Si", "Si", "Si", "C", "C", "C", "C", "Si", "Si", "Si", "Si", "C", "C", "C", "C", "Si", "Si", "Si", "Si", "C", "C", "C", "C", "Si", "Si", "Si", "Si", "C", "C", "Nb", "Ni", "Ni", "Nb", "Ni", "Ni", "Ni", "Ni", "Nb", "Ni", "Ni", "Nb", "Ni", "Ni", "Ni", "Ni", "Nb", "Ni", "Ni", "Nb", "Ni", "Ni"], "cartesian_positions_angstrom": [[-4.795, 1.348, -16.459], [-4.794, 3.979, -16.46], [-2.817, 2.663, -15.528], [-2.92, 0.002, -15.452], [-0.284, -0.002, -15.13], [-0.213, 2.662, -15.022], [-4.418, 4.062, -13.833], [-4.427, 1.259, -13.822], [-1.858, 4.068, -13.59], [-1.853, 1.26, -13.586], [-0.03, 0.007, -12.449], [-3.217, 0.003, -12.328], [-4.945, 2.67, -12.202], [-1.122, 2.67, -12.112], [-0.006, 0.002, -10.47], [-3.101, 0.001, -10.431], [-4.597, 2.657, -10.355], [-1.527, 2.656, -10.305], [-1.544, 4.451, -9.79], [-4.628, 4.442, -9.781], [-3.072, 1.771, -9.764], [-6.137, 1.757, -9.728], [-1.54, 4.45, -7.895], [-4.621, 4.443, -7.891], [-3.076, 1.767, -7.876], [-6.146, 1.762, -7.856], [-3.078, 3.551, -7.254], [-6.156, 3.552, -7.248], [-1.539, 0.886, -7.233], [-4.609, 0.883, -7.229], [-6.153, 3.552, -5.355], [-1.538, 0.887, -5.346], [-3.076, 3.552, -5.359], [-4.611, 0.886, -5.344], [-4.614, 4.437, -4.723], [-6.151, 1.775, -4.723], [-1.539, 4.438, -4.723], [-3.075, 1.776, -4.722], [-4.614, 4.44, -2.836], [-6.152, 1.776, -2.836], [-1.538, 4.44, -2.836], [-3.076, 1.776, -2.836], [-3.076, 5.327, -2.205], [-4.614, 2.664, -2.205], [0.0, 0.0, -2.205], [-1.538, 2.664, -2.205], [-3.076, 5.327, -0.312], [-4.614, 2.664, -0.312], [0.0, 0.0, -0.312], [-1.538, 2.664, -0.312], [-4.614, 4.44, 0.312], [-6.152, 1.776, 0.312], [-1.538, 4.44, 0.312], [-3.076, 1.776, 0.312], [-4.614, 4.44, 2.199], [-6.152, 1.776, 2.199], [-1.538, 4.44, 2.199], [-3.076, 1.776, 2.199], [-6.152, 3.552, 2.83], [-1.538, 0.888, 2.83], [-3.076, 3.552, 2.83], [-4.614, 0.888, 2.83], [-6.15, 3.549, 4.707], [-1.541, 0.894, 4.734], [-3.074, 3.542, 4.74], [-4.609, 0.896, 4.734], [-4.622, 4.443, 5.326], [-6.152, 1.781, 5.347], [-1.526, 4.44, 5.328], [-3.074, 1.768, 5.393], [-4.64, 4.454, 7.185], [-1.51, 4.45, 7.19], [-0.003, 1.794, 7.238], [-3.076, 1.772, 7.359], [-3.075, 5.198, 7.862], [-4.659, 2.72, 7.867], [-6.149, 0.035, 7.938], [-1.496, 2.717, 7.884], [-4.697, 2.894, 9.735], [-1.512, 2.853, 9.795], [-3.077, 1.466, 9.92], [-3.048, 4.176, 10.047], [-0.058, 1.51, 10.28], [-0.09, 4.269, 10.474], [-4.372, 0.207, 11.65], [-4.421, 2.797, 11.657], [-1.837, 2.813, 11.878], [-1.878, 0.181, 11.932], [-6.046, 1.471, 12.992], [-6.077, 4.158, 13.045], [-3.375, 1.531, 13.47], [-3.457, 4.173, 13.557], [-1.469, 2.829, 14.476], [-1.476, 0.178, 14.498], [-5.126, 2.86, 15.023], [-5.121, 0.153, 15.021], [-3.092, 1.509, 15.98], [-3.179, 4.171, 16.114], [-0.547, 1.507, 16.456], [-0.627, 4.167, 16.544], [-4.761, 2.788, 17.51], [-4.763, 0.223, 17.51]]}, "structure_relaxed_in_r2scan": {"lattice_angstrom": [[0.0, 5.327, 0.0], [-6.152, 0.0, 0.0], [2.676, -1.129, 34.518]], "species": ["Ni", "Ni", "Nb", "Ni", "Nb", "Ni", "Ni", "Ni", "Ni", "Ni", "Si", "Si", "Si", "Si", "C", "C", "C", "C", "Si", "Si", "Si", "Si", "C", "C", "C", "C", "Si", "Si", "Si", "Si", "C", "C", "C", "C", "Si", "Si", "Si", "Si", "C", "C", "C", "C", "Si", "Si", "Si", "Si", "C", "C", "C", "C", "Si", "Si", "Si", "Si", "C", "C", "C", "C", "Si", "Si", "Si", "Si", "C", "C", "C", "C", "Si", "Si", "Si", "Si", "C", "C", "C", "C", "Si", "Si", "Si", "Si", "C", "C", "Nb", "Ni", "Ni", "Nb", "Ni", "Ni", "Ni", "Ni", "Nb", "Ni", "Ni", "Nb", "Ni", "Ni", "Ni", "Ni", "Nb", "Ni", "Ni", "Nb", "Ni", "Ni"], "cartesian_positions_angstrom": [[-4.829, 1.374, -16.427], [-4.83, 3.959, -16.424], [-2.85, 2.667, -15.458], [-2.955, 0.001, -15.433], [-0.3, 0.005, -15.142], [-0.269, 2.665, -14.992], [-4.428, 4.09, -13.799], [-4.425, 1.235, -13.801], [-1.85, 4.102, -13.572], [-1.862, 1.232, -13.575], [-0.03, 0.043, -12.435], [-3.229, -0.0, -12.299], [-4.918, 2.659, -12.196], [-1.087, 2.661, -12.136], [0.0, 0.007, -10.469], [-3.099, 0.004, -10.418], [-4.584, 2.663, -10.351], [-1.518, 2.66, -10.324], [-1.54, 4.451, -9.796], [-4.623, 4.443, -9.777], [-3.06, 1.778, -9.767], [-6.129, 1.764, -9.735], [-1.536, 4.45, -7.896], [-4.618, 4.445, -7.887], [-3.069, 1.77, -7.876], [-6.141, 1.764, -7.859], [-3.074, 3.551, -7.257], [-6.152, 3.552, -7.251], [-1.535, 0.886, -7.238], [-4.603, 0.885, -7.234], [-6.151, 3.55, -5.355], [-1.535, 0.885, -5.348], [-3.074, 3.55, -5.359], [-4.609, 0.884, -5.345], [-4.612, 4.438, -4.724], [-6.149, 1.774, -4.724], [-1.537, 4.438, -4.724], [-3.073, 1.775, -4.723], [-4.614, 4.44, -2.836], [-6.152, 1.776, -2.836], [-1.538, 4.44, -2.836], [-3.076, 1.776, -2.836], [-3.076, 5.327, -2.205], [-4.614, 2.664, -2.205], [0.0, 0.0, -2.205], [-1.538, 2.664, -2.205], [-3.076, 5.327, -0.312], [-4.614, 2.664, -0.312], [0.0, 0.0, -0.312], [-1.538, 2.664, -0.312], [-4.614, 4.44, 0.312], [-6.152, 1.776, 0.312], [-1.538, 4.44, 0.312], [-3.076, 1.776, 0.312], [-4.614, 4.44, 2.199], [-6.152, 1.776, 2.199], [-1.538, 4.44, 2.199], [-3.076, 1.776, 2.199], [-6.152, 3.552, 2.83], [-1.538, 0.888, 2.83], [-3.076, 3.552, 2.83], [-4.614, 0.888, 2.83], [-6.154, 3.538, 4.701], [-1.546, 0.884, 4.735], [-3.079, 3.528, 4.726], [-4.612, 0.886, 4.734], [-4.622, 4.43, 5.322], [-6.156, 1.771, 5.356], [-1.536, 4.426, 5.322], [-3.079, 1.759, 5.398], [-4.636, 4.431, 7.169], [-1.526, 4.426, 7.168], [-0.008, 1.772, 7.246], [-3.083, 1.752, 7.387], [-3.078, 5.175, 7.865], [-4.681, 2.716, 7.88], [-6.16, -0.01, 7.926], [-1.486, 2.714, 7.889], [-4.706, 2.933, 9.746], [-1.512, 2.901, 9.793], [-3.077, 1.528, 9.904], [-3.06, 4.252, 10.056], [-0.098, 1.592, 10.448], [-0.08, 4.308, 10.444], [-4.372, 0.254, 11.686], [-4.417, 2.837, 11.661], [-1.846, 2.866, 11.882], [-1.871, 0.242, 11.975], [-6.039, 1.532, 13.032], [-6.092, 4.204, 13.066], [-3.354, 1.567, 13.481], [-3.444, 4.214, 13.561], [-1.468, 2.892, 14.508], [-1.465, 0.205, 14.524], [-5.1, 2.9, 15.035], [-5.095, 0.195, 15.036], [-3.061, 1.545, 15.991], [-3.151, 4.204, 16.128], [-0.522, 1.54, 16.481], [-0.594, 4.198, 16.564], [-4.722, 2.825, 17.513], [-4.723, 0.248, 17.516]]}}], "notes_on_the_results": {"notes": ["the search could add or remove atoms at the chemical potentials given, as if from a reservoir, and the interface energy includes what that gained; had the two crystals been their only source, with pure elements left over, the same cells would give 1.95 J/m², or less if those elements reacted in turn"]}, "run_times": ["structure search with the learned potential PET-MAD, 5 runs (102 to 258 atoms): 384 to 1,370 s each on 16 vCPUs (AMD EPYC, Intel Xeon).", "r²SCAN relaxation in our DFT code, 4 runs (102 to 236 atoms): 125 to 662 s each on 16 vCPUs (AMD EPYC).", "r²SCAN single point in our DFT code (236 atoms): 3,095 s on 16 vCPUs (AMD EPYC).", "r²SCAN single point in our DFT code, 3 runs (102 to 171 atoms): 100 to 200 s each on 16 vCPUs (AMD EPYC, Intel Xeon)."]}